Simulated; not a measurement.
{"formula": "Y4Ru3Au", "space_group": "P4/mmm", "property": "electric field gradients and quadrupole couplings", "method": {"name": "r²SCAN", "program": "dft", "known_error": "These runs use's own PAW data, which differ from the ground state's."}, "notes": ["The gradients are for atoms at rest. Vzz is the tensor's principal value of largest size. A coupling is the size of eQVzz/h, for the isotope's tabulated quadrupole moment Q (Stone, IAEA, INDC(NDS)-0833, 2021). A site's number counts its element's sites in the structure's order.", "Spin–orbit coupling is left out, which can move the gradients at and beside Au. In our tests it moved some heavy elements' by next to nothing, and Bi's in Bi₂Se₃ by over half."], "caution": "Some of these results are doubtful; see the notes after them.", "values": {"sites": {"Y": {"Vzz_1e21_V_per_m2": 1.24, "asymmetry": 0.76}, "Ru1": {"Vzz_1e21_V_per_m2": -0.43, "asymmetry": 0.0, "isotope": "101Ru", "quadrupole_coupling_size_MHz": 4.73, "highest_NQR_line_MHz": 1.42}, "Ru2": {"Vzz_1e21_V_per_m2": -6.15, "asymmetry": 0.0, "isotope": "101Ru", "quadrupole_coupling_size_MHz": 68.4, "highest_NQR_line_MHz": 20.5}, "Ru3": {"Vzz_1e21_V_per_m2": 6.96, "asymmetry": 0.0, "isotope": "101Ru", "quadrupole_coupling_size_MHz": 77.4, "highest_NQR_line_MHz": 23.2}, "Au": {"Vzz_1e21_V_per_m2": 3.51, "asymmetry": 0.0, "Vzz_axis": "along c", "isotope": "197Au", "quadrupole_coupling_size_MHz": 46.4, "highest_NQR_line_MHz": 23.2}}}, "structure": {"cell": {"a": 4.857, "c": 6.895}, "sites": [["Y", "4i", 0, 0.5, 0.2418], ["Ru", "1a", 0, 0, 0], ["Ru", "1b", 0, 0, 0.5], ["Ru", "1c", 0.5, 0.5, 0], ["Au", "1d", 0.5, 0.5, 0.5]], "relaxed_in": "r²SCAN", "starting_structure": "a calculated one from the Alexandria database"}, "ground_state": {"method": "r²SCAN", "program": "dft", "energy_above_hull_meV_per_atom": 19, "magnetic_order": "none"}, "notes_on_the_results": {"notes": ["By Löwdin's projections in the DFT code, Au's d orbitals hold 9.57 electrons, and dxy + dx²−y² − (dxz + dyz)/2 − dz² is 0.00, with z along the axis of Vzz. These counts move charge from anions to cations, so they compare only between sites with like neighbours, and to about 0.03 electron. A positive imbalance makes Vzz more positive, but uneven p orbitals, which aren't counted, often outweigh it.", "The gradient at Au is less sure than the known error says. Those of linear gold(I) were 11 to 38% too small, and those of square-planar gold(III) up to 1.9 mm/s off, most of all where the measured one is near zero.", "At Y, Ru1, Ru2 and Ru3, a coarser mesh of k-points may change the gradient by up to a quarter, or by 0.04 × 10²¹ V/m² where it is small.", "The remaining notes are on the crystal's structure and ground state.", "Another structure of this formula, one built by analogy with a form of Y₄AuZn₃, in space group P4/mmm too but with its atoms arranged differently, lies 14 meV per atom below the crystal."]}, "run_times": {"this_property": ["r²SCAN single point with electric field gradients (8 atoms, 2,304 k-points): 2.4 min on 4 vCPUs (Intel Xeon).", "r²SCAN single point with electric field gradients on a coarser k-mesh as a check (8 atoms, 1,210 k-points): 39 s on 4 vCPUs (Intel Xeon).", "r²SCAN single point (8 atoms, 490 k-points): 16 s on 4 vCPUs (Intel Xeon).", "Together these used 13 vCPU-minutes."]}}